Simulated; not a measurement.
{"formula": "Sc2Mn2Zn15", "space_group": "R-3m", "property": "electric field gradients and quadrupole couplings", "method": {"name": "r²SCAN", "program": "dft", "known_error": "In our tests on 74 crystals, none a known magnet or with a U, 83 quadrupole couplings lay typically 10% from the measured ones, but small ones can be far off, and in four salts with nearly degenerate d orbitals Fe's Mössbauer splittings were mostly 1.6 to 3 times too large."}, "notes": ["The gradients are for atoms at rest. Vzz is the tensor's principal value of largest size. A coupling is the size of eQVzz/h, for the isotope's tabulated quadrupole moment Q (Stone, IAEA, INDC(NDS)-0833, 2021). A site's number counts its element's sites in the structure's order.", "The gradients are those of the magnetic state, whose order, uneven filling of the orbitals or slight distortion can give a site a gradient or an asymmetry that the structure's symmetry forbids. Where it makes a site's atoms differ, the largest is given. An NQR line leaves out the hyperfine field of that order, which would split it.", "The remaining notes are on the crystal's structure and ground state.", "r²SCAN can give a metal moments that are too large, or that the real one lacks, and can choose the wrong order."], "caution": "Some of these results are doubtful; see the notes after them.", "structure": {"cell": {"a": 8.76, "c": 12.883}, "sites": [["Sc", "6c", 0, 0, 0.3384], ["Mn", "6c", 0, 0, 0.098], ["Zn", "9d", 0.5, 0, 0.5], ["Zn", "18f", 0.2962, 0, 0], ["Zn", "18h", 0.1627, 0.8373, 0.4827]], "relaxed_in": "r²SCAN", "starting_structure": "a calculated one from the Alexandria database"}, "values": {"sites": {"Sc": {"Vzz_1e21_V_per_m2": 0.13, "asymmetry": 0.0, "Vzz_axis": "along c (towards a neighbouring Mn)", "isotope": "45Sc", "quadrupole_coupling_size_MHz": 0.68, "highest_NQR_line_MHz": 0.146}, "Mn": {"Vzz_1e21_V_per_m2": 0.42, "asymmetry": 0.0, "isotope": "55Mn", "quadrupole_coupling_size_MHz": 3.38, "highest_NQR_line_MHz": 1.01}, "Zn1": {"Vzz_1e21_V_per_m2": -2.62, "asymmetry": 0.15, "isotope": "67Zn", "quadrupole_coupling_size_MHz": 7.72, "highest_NQR_line_MHz": 2.31}, "Zn2": {"Vzz_1e21_V_per_m2": -1.34, "asymmetry": 0.08, "isotope": "67Zn", "quadrupole_coupling_size_MHz": 3.95, "highest_NQR_line_MHz": 1.18}, "Zn3": {"Vzz_1e21_V_per_m2": 2.09, "asymmetry": 0.38, "isotope": "67Zn", "quadrupole_coupling_size_MHz": 6.17, "highest_NQR_line_MHz": 1.8}}}, "ground_state": {"method": "r²SCAN", "program": "dft", "energy_above_hull_meV_per_atom": 25, "magnetic_order": "antiferromagnetic"}, "notes_on_the_results": {"notes": ["At Sc, a coarser mesh of k-points changes the gradient by 13%.", "At Mn, Zn1, Zn2 and Zn3, a coarser mesh of k-points may change the gradient by up to a quarter, or by 0.04 × 10²¹ V/m² where it is small."]}, "run_times": {"this_property": ["r²SCAN single point with electric field gradients, 2 runs (38 atoms, spin-polarised): 91 s (100 k-points) and 3.8 min (200 k-points) on 16 vCPUs (Intel Xeon)."]}}